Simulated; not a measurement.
{"formula": "SrCaZnP2", "space_group": "Cmc2_1", "property": "dielectric response", "method": {"name": "r²SCAN perturbation theory, at 0 K", "program": "dft", "known_error": "In our tests against measurements, in r²SCAN, electronic permittivities of main-group and closed-shell compounds were typically 4% too high (65 crystals), and static ones under 20 were 4% off (85, mostly measured at room temperature)."}, "notes": ["In our tests on crystals that have gaps under 1.5 eV and no Pb or Bi, the electronic permittivity was up to 40% off.", "The indices and the reflectance, at normal incidence, hold well below the gap and above the vibrations, and the polarisability is by Clausius and Mossotti's relation. A single permittivity is a mean over directions, and the single index and the reflectance follow from the mean electronic permittivity. The principal indices are listed lowest first, and the birefringence is their spread.", "Tensors have x along a and y in the plane of a and b, and a Born tensor is that of the atom at its site's listed position, with a row for each direction of the field. An element's sites are numbered in the structure's order.", "The listed frequencies are harmonic, at Γ and transverse, with each degenerate set given once. Stability away from Γ wasn't calculated.", "The static permittivity is for a cell that keeps its shape, so it leaves out any part from a piezoelectric strain."], "caution": "Some of these results are doubtful; see the notes after them.", "structure": {"cell": {"a": 4.075, "b": 16.369, "c": 7.348}, "sites": [["Sr", "4a", 0, 0.0315, 0], ["Ca", "4a", 0, 0.2065, 0.33], ["Zn", "4a", 0, 0.3789, 0.1061], ["P", "4a", 0, 0.171, 0.7285], ["P", "4a", 0, 0.4235, 0.7988]], "relaxed_in": "r²SCAN", "starting_structure": "a calculated one, made by putting other elements into a structure from the Materials Project or the Crystallography Open Database and relaxing it with the learned potential PET-OMat"}, "values": {"static_permittivity": 15.8, "electronic_permittivity": 8.16, "ionic_permittivity": 7.68, "refractive_index": 2.86, "principal_refractive_indices": [2.8, 2.823, 2.945], "birefringence": 0.144, "reflectance_below_the_gap": 0.232, "electronic_polarisability_Å3_per_formula_unit": 20.6, "static_permittivity_tensor": [[15.2, 0, 0], [0, 17.3, 0], [0, 0, 15.1]], "electronic_permittivity_tensor": [[8.67, 0, 0], [0, 7.84, 0], [0, 0, 7.97]], "born_charges_e": [{"site": "Sr", "mean": 2.19, "tensor": [[2.19, 0, 0], [0, 1.89, 0.22], [0, 0.07, 2.49]]}, {"site": "Ca", "mean": 2.37, "tensor": [[2.36, 0, 0], [0, 2.91, -0.57], [0, -0.81, 1.83]]}, {"site": "Zn", "mean": 1.63, "tensor": [[2.25, 0, 0], [0, 0.92, -0.37], [0, -0.08, 1.72]]}, {"site": "P1", "mean": -3.02, "tensor": [[-3.66, 0, 0], [0, -2.81, -0.36], [0, -0.12, -2.58]]}, {"site": "P2", "mean": -3.17, "tensor": [[-3.14, 0, 0], [0, -2.91, 0.68], [0, 0.19, -3.46]]}], "infrared_active_frequencies_cm-1": [68, 70, 102, 106, 118, 127, 128, 152, 156, 174, 183, 196, 207, 214, 223, 228, 231, 268, 272, 295, 297, 310], "permittivity_that_each_adds": [0.16, 0.72, 0.15, 0.02, 0.18, 0.05, 0.21, 0.09, 0.01, 0.04, 0.27, 0.49, 0.03, 1.04, 1.35, 1.11, 0.37, 0.04, 0.15, 0.79, 0.38, 0.03], "other_optical_frequencies_cm-1": [95, 113, 141, 219, 298], "highest_polar_longitudinal_frequency_cm-1": 349}, "ground_state": {"method": "r²SCAN", "program": "dft", "energy_above_hull_meV_per_atom": 62, "magnetic_order": "none"}, "notes_on_the_results": {"notes": ["The k-mesh may be coarse for the vibrations. It wasn't refined further, since a small error in their forces would change the static permittivity by under 4%.", "The least direct gap is only 1.26 eV in r²SCAN, whose gaps are usually too narrow, so the electronic permittivity and the figures that grow with it may be too large. In our tests r²SCAN's ε∞ was 7% above measurement in GaAs, but 29% in Cu₂O, whose band edge has d states.", "Of the 7.68 that the ions add to the mean permittivity, 1.35 comes from the vibration at 223 cm⁻¹ (kinetic energy 78% P and 13% Ca), 1.11 from that at 228 cm⁻¹ (81% P) and 1.04 from that at 214 cm⁻¹ (67% P and 30% Ca). The lowest vibration that adds 0.1 or more is at 68 cm⁻¹ (54% Zn and 35% Sr), and adds 0.16. The polar vibrations' mean frequency, weighted by what each adds and taken over inverse squares, is 148 cm⁻¹.", "The lowest optical vibration's kinetic energy is 54% Zn and 35% Sr, and the highest one's 91% P.", "The remaining notes are on the crystal's structure and ground state.", "The crystal lies 62 meV per atom above another structure of this formula, one from OQMD in space group Cmc2_1 too but with its atoms arranged differently.", "At its size, the gap in r²SCAN is typically 20 to 40% too narrow, by our tests, and can be under half the real one."]}, "run_times": {"this_property": ["r²SCAN DFPT Γ-point phonons, permittivity and Born charges with their ground state (10 atoms, 120 k-points, 630-point k-mesh for the density and further k-points of its own for the field's response): 1.8 min on 16 vCPUs (AMD EPYC)."]}}